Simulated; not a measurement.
{"formula": "RbCl5", "space_group": "Cm", "property": "electric field gradients and quadrupole couplings", "method": {"name": "r²SCAN+rVV10", "program": "dft", "known_error": "In our tests on 74 crystals, 83 quadrupole couplings of various elements lay typically 10% from the measured ones, and within 25% four times in five, though small ones can be far off."}, "notes": ["The gradients are for atoms at rest. Vzz is the tensor's principal value of largest size. A coupling is the size of eQVzz/h, for the isotope's tabulated quadrupole moment Q (Stone, IAEA, INDC(NDS)-0833, 2021). A site's number counts its element's sites in the structure's order.", "The remaining notes are on the crystal's structure and ground state.", "DFT overbinds the Cl₃⁻ ion. In our test of the free ion, Cl⁻ and Cl₂ bind by 1.07 eV in CCSD(T), but by 1.50 in r²SCAN and 1.29 in HSE06. So a crystal that holds it can seem more stable than it is, by about that difference for each ion. In our tests on three salts of Br₃⁻ and I₃⁻, which are measured from the solid halogens, r²SCAN and HSE06 differed by under 0.1 eV, against 0.6 to 0.7 for those of F₃⁻.", "The gap of a halide in r²SCAN+rVV10 is typically 25 to 35% too narrow, by our tests."], "caution": "The crystal's structure or ground state is in some doubt; see the notes after the results.", "structure": {"cell": {"a": 7.842, "b": 6.226, "c": 8.562, "beta": 119.71}, "sites": [["Rb", "2a", 0, 0, 0], ["Cl", "2a", 0.0435, 0, 0.6281], ["Cl", "2a", 0.2923, 0, 0.439], ["Cl", "2a", 0.3382, 0, 0.8601], ["Cl", "2a", 0.4747, 0, 0.333], ["Cl", "2a", 0.6712, 0, 0.1245]], "relaxed_in": "r²SCAN+rVV10", "starting_structure": "a calculated one from the Alexandria database"}, "values": {"sites": {"Rb": {"Vzz_1e21_V_per_m2": 1.37, "asymmetry": 0.02, "isotope": "87Rb", "quadrupole_coupling_size_MHz": 4.42, "highest_NQR_line_MHz": 2.21}, "Cl1": {"Vzz_1e21_V_per_m2": 38.3, "asymmetry": 0.13, "Vzz_axis": "towards a neighbouring Cl", "isotope": "35Cl", "quadrupole_coupling_size_MHz": 75.7, "highest_NQR_line_MHz": 38.0}, "Cl2": {"Vzz_1e21_V_per_m2": 52.1, "asymmetry": 0.05, "Vzz_axis": "towards a neighbouring Cl", "isotope": "35Cl", "quadrupole_coupling_size_MHz": 103, "highest_NQR_line_MHz": 51.5}, "Cl3": {"Vzz_1e21_V_per_m2": 54.2, "asymmetry": 0.03, "Vzz_axis": "towards a neighbouring Cl", "isotope": "35Cl", "quadrupole_coupling_size_MHz": 107, "highest_NQR_line_MHz": 53.6}, "Cl4": {"Vzz_1e21_V_per_m2": 54.6, "asymmetry": 0.04, "Vzz_axis": "towards a neighbouring Cl", "isotope": "35Cl", "quadrupole_coupling_size_MHz": 108, "highest_NQR_line_MHz": 53.9}, "Cl5": {"Vzz_1e21_V_per_m2": 15.4, "asymmetry": 0.35, "Vzz_axis": "towards a neighbouring Cl", "isotope": "35Cl", "quadrupole_coupling_size_MHz": 30.4, "highest_NQR_line_MHz": 15.5}}}, "ground_state": {"method": "r²SCAN+rVV10", "program": "dft", "energy_above_hull_meV_per_atom": 35, "magnetic_order": "none"}, "notes_on_the_results": {"notes": ["By Löwdin's projections, Cl2's p orbital along the axis of Vzz holds 1.11 electrons, and the two across it 1.98 each on average; Cl3's p orbital along the axis of Vzz holds 1.10 electrons, and the two across it 1.98 each on average; Cl4's p orbital along the axis of Vzz holds 1.08 electrons, and the two across it 1.98 each on average. These counts move charge from anions to cations, so they compare only between sites with like neighbours, and to about 0.03 electron. In our tests such counts followed large changes of a gradient, but not always those of about 10%.", "The remaining notes are on the crystal's structure and ground state.", "The crystal's relaxation moved far from the starting structure."]}, "run_times": {"this_property": ["r²SCAN+rVV10 single point with electric field gradients (6 atoms, 240 k-points): 13 s on 4 vCPUs (AMD EPYC).", "r²SCAN+rVV10 single point (6 atoms, 240 k-points): 17 s on 4 vCPUs (AMD EPYC).", "Together these used 2.0 vCPU-minutes."]}}